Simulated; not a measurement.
{"material": "CuZn(110) on Al₂O₃(01−12) (corundum structure)", "family": "metal films on oxides and halides", "design": {"metal": "CuZn(110)", "substrate": "Al2O3(01-12)"}, "interface": "CuZn(110) on Al₂O₃(01−12) (corundum structure)", "metal_structure": "caesium chloride", "model": "A clean film on a clean face, at 0 K. It is strained to a common cell with at least six of its atoms to a layer, and never to a smaller one or a multiple of that, even where the two lattices match, so it usually meets the face at many different sites. The work of adhesion is the work to part them, or twice the metal's surface energy if that is less. The contact angle follows from it by the Young–Dupré equation.", "method": "r²SCAN+rVV10 with PAW at 450 eV, in the DFT code. The learned potential PET-MAD searched for the face's reconstruction and the film's placing, and DFT relaxed the lowest that it found, with the ceramic's lower half held and the film's outer layers rigid. There is no dipole correction. Each material's crystal and surface energy, and an insulator's band edges, were calculated once beforehand, and aren't among this design's timed runs.", "check_against_measurements": {"summary": "The work of adhesion was compared with published wetting, mostly read at second hand (Harding 1970, Ogino 1973, Li 1992, Gladkikh 2015, and others). Nearly all is of liquid drops, whose works were divided by 0.78, the median ratio of the liquids' measured tensions to the calculated surface energies. On 46 pairs, changes were 0.73 J/m² off, against 0.84 for predicting none, but changes of substrate alone were no better than predicting none, and Fe, Co and Ni on silica came out about 1 J/m² too low. So the least change is supported only for a change of metal. A single contact angle, fitted to all pairs, does better, at 0.60. Pairs that reacted in the laboratory were left out, though some are allowed here, such as Ti on MgO. The angle was not scored, and the height and the barrier are unchecked. Three pairs that were found later, on Y₂O₃ and BaTiO₃, were missed by 0.4 to 0.6 J/m², and leave those figures nearly as they are. Only 16 of the listed crystals were compared, so the rest are unchecked, as are films of Sb, Bi and compounds.", "properties": {"work of adhesion": {"bar": "missed, with an error in a change of 0.73 J/m² where at most 0.45 was allowed, and 73% of signs right where 80% were needed", "least_change_taken_as_resolved": "0.8 J/m²"}}, "failed": {"a work of adhesion's change between two substrates": "an error in a change of 0.68 J/m², against a bar of 0.45 and 0.60 for predicting no change"}}, "warnings": ["The film is perfectly ordered, and none of its elements is let gather at a face. Its contact angle is only formal."], "work_of_adhesion_J_per_m2": 0.99, "work_to_part_J_per_m2": 0.99, "work_to_part_before_sides_relax_J_per_m2": 1.3, "work_to_part_by_PET_MAD_J_per_m2": 0.64, "given_back_as_sides_relax_J_per_m2": {"film": 0.09, "ceramic": 0.22}, "contact_angle_degrees": 113, "metal_surface_energy_J_per_m2": 1.61, "ceramic_surface_energy_mean_of_both_faces_J_per_m2": 2.17, "first_layer_above_highest_ceramic_atom_angstrom": 2.16, "first_layer_to_nearest_ceramic_atom": {"Cu–O": {"least_angstrom": 2.08, "mean_angstrom": 2.66, "film_atoms": 6, "film_atoms_near_the_least": 3, "near_means_within_angstrom": 0.35}, "Cu–Al": {"least_angstrom": 2.71, "mean_angstrom": 2.87, "film_atoms": 6, "film_atoms_near_the_least": 6, "near_means_within_angstrom": 0.35}, "Zn–O": {"least_angstrom": 2.08, "mean_angstrom": 2.6, "film_atoms": 6, "film_atoms_near_the_least": 3, "near_means_within_angstrom": 0.35}, "Zn–Al": {"least_angstrom": 2.79, "mean_angstrom": 2.87, "film_atoms": 6, "film_atoms_near_the_least": 6, "near_means_within_angstrom": 0.35}}, "in_the_top_angstrom_of_a_cell_of_the_bare_face": "4 O and 2 Al", "area_angstrom2": 73.0, "film_principal_strains": [0.0172, 0.0013], "angle_as_laid_between_film_shortest_in_plane_bond_and_face_shortest_repeat_degrees": 19.8, "k_mesh": [5, 2, 1], "electron_barrier_with_HSE06_edges_eV": 4.02, "ceramic_HSE06_gap_on_its_mesh_eV": 8.16, "barrier_range_over_the_middle_atoms_eV": 0.19, "barrier_definition": "The bulk's HSE06 conduction edge, lined up on the electrostatic potential at the slab's middle atoms, less the slab's r²SCAN+rVV10 Fermi level. The range is the span of those atoms' line-ups. That span is between single sites of a thin, relaxed slab, and isn't the mean's error. In 173 test designs the innermost atoms alone moved the mean by at most about 0.25 eV.", "bulk_HSE06_and_r2SCAN_edges_seconds_on_16_CPUs": 27, "crystals": ["CuZn is indexed in Pm-3m, with a = 2.906 Å, as DFT relaxed it. It started from the Crystallography Open Database's entry 9008814, which PET-MAD relaxed first."], "structure_relaxed_by_PET_MAD": {"cell_angstrom": [[0.0, 5.12, 0.0], [-14.256, 0.0, 0.0], [0.0, 0.0, 28.347]], "elements": ["O", "O", "O", "O", "O", "O", "Al", "Al", "Al", "Al", "Al", "Al", "O", "O", "O", "O", "O", "O", "Al", "Al", "Al", "Al", "Al", "Al", "O", "O", "O", "O", "O", "O", "O", "O", "O", "O", "O", "O", "Al", "Al", "Al", "Al", "Al", "Al", "O", "O", "O", "O", "O", "O", "Al", "Al", "Al", "Al", "Al", "Al", "O", "O", "O", "O", "O", "O", "O", "O", "O", "O", "O", "O", "Al", "Al", "Al", "Al", "Al", "Al", "O", "O", "O", "O", "O", "O", "Al", "Al", "Al", "Al", "Al", "Al", "O", "O", "O", "O", "O", "O", "Zn", "Zn", "Zn", "Zn", "Zn", "Zn", "Cu", "Cu", "Cu", "Cu", "Cu", "Cu", "Zn", "Zn", "Zn", "Zn", "Zn", "Zn", "Cu", "Cu", "Cu", "Cu", "Cu", "Cu", "Zn", "Zn", "Zn", "Zn", "Zn", "Zn", "Cu", "Cu", "Cu", "Cu", "Cu", "Cu", "Zn", "Zn", "Zn", "Zn", "Zn", "Zn", "Cu", "Cu", "Cu", "Cu", "Cu", "Cu"], "positions_angstrom": [[-7.894, 4.013, 5.5], [-3.142, 4.013, 5.5], [-12.646, 4.013, 5.5], [-8.739, 1.453, 5.5], [-3.987, 1.453, 5.5], [-13.491, 1.453, 5.5], [-7.263, 0.559, 5.905], [-2.511, 0.559, 5.905], [-12.015, 0.559, 5.905], [-9.37, 3.12, 5.905], [-4.618, 3.12, 5.905], [-14.122, 3.12, 5.905], [-5.682, 4.595, 6.42], [-0.93, 4.595, 6.42], [-10.434, 4.595, 6.42], [-6.199, 2.035, 6.42], [-1.447, 2.035, 6.42], [-10.951, 2.035, 6.42], [-7.113, 3.477, 7.186], [-2.361, 3.477, 7.186], [-11.865, 3.477, 7.186], [-9.52, 0.916, 7.186], [-4.768, 0.916, 7.186], [-0.016, 0.916, 7.186], [-7.862, 0.176, 7.635], [-3.11, 0.176, 7.635], [-12.614, 0.176, 7.635], [-8.772, 2.736, 7.635], [-4.019, 2.736, 7.635], [-13.524, 2.736, 7.635], [-5.49, 1.002, 8.912], [-0.738, 1.002, 8.912], [-10.242, 1.002, 8.912], [-6.391, 3.562, 8.912], [-1.639, 3.562, 8.912], [-11.143, 3.562, 8.912], [-9.502, 2.791, 9.304], [-4.75, 2.791, 9.304], [-14.254, 2.791, 9.304], [-7.13, 0.23, 9.304], [-2.378, 0.23, 9.304], [-11.882, 0.23, 9.304], [-8.048, 1.672, 9.998], [-3.296, 1.672, 9.998], [-12.8, 1.672, 9.998], [-8.584, 4.233, 9.998], [-3.832, 4.233, 9.998], [-13.336, 4.233, 9.998], [-9.5, 0.557, 10.697], [-4.755, 0.555, 10.697], [-14.258, 0.552, 10.685], [-7.129, 3.117, 10.7], [-2.38, 3.116, 10.692], [-11.876, 3.113, 10.687], [-5.485, 2.346, 11.087], [-0.736, 2.346, 11.076], [-10.233, 2.348, 11.082], [-6.396, 4.907, 11.087], [-1.644, 4.906, 11.08], [-11.147, 4.905, 11.077], [-7.838, 3.188, 12.4], [-3.094, 3.186, 12.392], [-12.604, 3.173, 12.378], [-8.785, 0.625, 12.395], [-4.038, 0.623, 12.397], [-13.538, 0.621, 12.38], [-7.145, 4.987, 12.799], [-2.397, 4.99, 12.782], [-11.888, 4.99, 12.775], [-9.48, 2.435, 12.789], [-4.746, 2.43, 12.794], [0.011, 2.419, 12.771], [-5.689, 3.857, 13.566], [-0.928, 3.845, 13.545], [-10.442, 3.859, 13.545], [-6.193, 1.292, 13.58], [-1.434, 1.29, 13.54], [-10.953, 1.298, 13.539], [-7.164, 2.78, 14.219], [-2.39, 2.783, 14.171], [-11.917, 2.778, 14.143], [-9.488, 0.237, 14.192], [-4.711, 0.206, 14.194], [-14.224, 0.209, 14.154], [-7.942, 4.466, 14.517], [-3.14, 4.47, 14.517], [-12.686, 4.448, 14.473], [-8.72, 1.911, 14.504], [-3.949, 1.921, 14.491], [-13.456, 1.876, 14.508], [-8.308, 4.478, 16.598], [-5.988, 5.973, 16.752], [-10.735, 8.052, 16.739], [-15.422, 4.402, 16.742], [-13.072, 6.838, 16.548], [-18.033, 7.34, 16.537], [-8.375, 7.045, 16.656], [-6.003, 3.414, 16.778], [-10.645, 5.495, 16.78], [-15.59, 6.977, 16.816], [-12.913, 4.306, 16.548], [-17.944, 4.766, 16.624], [-9.473, 6.185, 18.782], [-7.149, 7.7, 18.76], [-11.871, 4.384, 18.771], [-16.669, 5.866, 18.717], [-14.234, 8.05, 18.68], [-19.04, 4.385, 18.77], [-7.177, 5.14, 18.754], [-18.997, 6.955, 18.792], [-9.456, 3.607, 18.721], [-14.125, 5.533, 18.564], [-11.881, 6.923, 18.762], [-16.764, 3.32, 18.592], [-8.303, 4.357, 20.792], [-5.927, 6.064, 20.792], [-10.679, 7.771, 20.792], [-15.431, 4.357, 20.792], [-13.055, 6.064, 20.792], [-17.807, 7.771, 20.792], [-8.303, 6.918, 20.792], [-5.927, 3.504, 20.792], [-10.679, 5.211, 20.792], [-15.431, 6.918, 20.792], [-13.055, 3.504, 20.792], [-17.807, 5.211, 20.792], [-9.491, 6.064, 22.847], [-7.115, 7.771, 22.847], [-11.867, 4.357, 22.847], [-16.619, 6.064, 22.847], [-14.243, 7.771, 22.847], [-18.995, 4.357, 22.847], [-7.115, 5.211, 22.847], [-18.995, 6.918, 22.847], [-9.491, 3.504, 22.847], [-14.243, 5.211, 22.847], [-11.867, 6.918, 22.847], [-16.619, 3.504, 22.847]]}, "structure_relaxed_by_DFT": {"cell_angstrom": [[0.0, 5.12, 0.0], [-14.256, 0.0, 0.0], [0.0, 0.0, 28.347]], "elements": ["O", "O", "O", "O", "O", "O", "Al", "Al", "Al", "Al", "Al", "Al", "O", "O", "O", "O", "O", "O", "Al", "Al", "Al", "Al", "Al", "Al", "O", "O", "O", "O", "O", "O", "O", "O", "O", "O", "O", "O", "Al", "Al", "Al", "Al", "Al", "Al", "O", "O", "O", "O", "O", "O", "Al", "Al", "Al", "Al", "Al", "Al", "O", "O", "O", "O", "O", "O", "O", "O", "O", "O", "O", "O", "Al", "Al", "Al", "Al", "Al", "Al", "O", "O", "O", "O", "O", "O", "Al", "Al", "Al", "Al", "Al", "Al", "O", "O", "O", "O", "O", "O", "Zn", "Zn", "Zn", "Zn", "Zn", "Zn", "Cu", "Cu", "Cu", "Cu", "Cu", "Cu", "Zn", "Zn", "Zn", "Zn", "Zn", "Zn", "Cu", "Cu", "Cu", "Cu", "Cu", "Cu", "Zn", "Zn", "Zn", "Zn", "Zn", "Zn", "Cu", "Cu", "Cu", "Cu", "Cu", "Cu", "Zn", "Zn", "Zn", "Zn", "Zn", "Zn", "Cu", "Cu", "Cu", "Cu", "Cu", "Cu"], "positions_angstrom": [[-7.894, 4.013, 5.5], [-3.142, 4.013, 5.5], [-12.646, 4.013, 5.5], [-8.739, 1.453, 5.5], [-3.987, 1.453, 5.5], [-13.491, 1.453, 5.5], [-7.263, 0.559, 5.905], [-2.511, 0.559, 5.905], [-12.015, 0.559, 5.905], [-9.37, 3.12, 5.905], [-4.618, 3.12, 5.905], [-14.122, 3.12, 5.905], [-5.682, 4.595, 6.42], [-0.93, 4.595, 6.42], [-10.434, 4.595, 6.42], [-6.199, 2.035, 6.42], [-1.447, 2.035, 6.42], [-10.951, 2.035, 6.42], [-7.113, 3.477, 7.186], [-2.361, 3.477, 7.186], [-11.865, 3.477, 7.186], [-9.52, 0.916, 7.186], [-4.768, 0.916, 7.186], [-0.016, 0.916, 7.186], [-7.862, 0.176, 7.635], [-3.11, 0.176, 7.635], [-12.614, 0.176, 7.635], [-8.772, 2.736, 7.635], [-4.019, 2.736, 7.635], [-13.524, 2.736, 7.635], [-5.49, 1.002, 8.912], [-0.738, 1.002, 8.912], [-10.242, 1.002, 8.912], [-6.391, 3.562, 8.912], [-1.639, 3.562, 8.912], [-11.143, 3.562, 8.912], [-9.502, 2.791, 9.304], [-4.75, 2.791, 9.304], [-14.254, 2.791, 9.304], [-7.13, 0.23, 9.304], [-2.378, 0.23, 9.304], [-11.882, 0.23, 9.304], [-8.048, 1.672, 9.998], [-3.296, 1.672, 9.998], [-12.8, 1.672, 9.998], [-8.584, 4.233, 9.998], [-3.832, 4.233, 9.998], [-13.336, 4.233, 9.998], [-9.501, 0.555, 10.696], [-4.755, 0.555, 10.696], [-14.258, 0.552, 10.685], [-7.129, 3.115, 10.698], [-2.378, 3.116, 10.691], [-11.876, 3.111, 10.688], [-5.484, 2.346, 11.076], [-0.734, 2.344, 11.067], [-10.234, 2.345, 11.073], [-6.396, 4.906, 11.078], [-1.644, 4.907, 11.071], [-11.147, 4.903, 11.069], [-7.842, 3.185, 12.388], [-3.095, 3.189, 12.38], [-12.603, 3.173, 12.375], [-8.783, 0.624, 12.385], [-4.036, 0.627, 12.387], [-13.533, 0.619, 12.372], [-7.142, 4.984, 12.791], [-2.396, 4.992, 12.776], [-11.885, 4.983, 12.772], [-9.482, 2.43, 12.783], [-4.743, 2.432, 12.785], [0.011, 2.418, 12.766], [-5.688, 3.858, 13.549], [-0.926, 3.851, 13.521], [-10.442, 3.859, 13.527], [-6.192, 1.295, 13.556], [-1.434, 1.296, 13.523], [-10.951, 1.295, 13.524], [-7.167, 2.779, 14.193], [-2.391, 2.792, 14.154], [-11.918, 2.776, 14.139], [-9.48, 0.235, 14.173], [-4.707, 0.215, 14.172], [-14.219, 0.21, 14.13], [-7.934, 4.47, 14.504], [-3.142, 4.486, 14.501], [-12.684, 4.456, 14.477], [-8.721, 1.917, 14.498], [-3.95, 1.936, 14.484], [-13.463, 1.884, 14.5], [-8.326, 4.483, 16.592], [-5.996, 6.003, 16.729], [-10.739, 8.045, 16.708], [-15.448, 4.37, 16.704], [-13.051, 6.855, 16.539], [-18.011, 7.376, 16.528], [-8.382, 7.05, 16.626], [-5.986, 3.448, 16.784], [-10.674, 5.488, 16.761], [-15.571, 6.954, 16.789], [-12.945, 4.326, 16.54], [-17.929, 4.81, 16.621], [-9.458, 6.148, 18.737], [-7.157, 7.689, 18.715], [-11.867, 4.371, 18.743], [-16.676, 5.854, 18.674], [-14.216, 8.071, 18.631], [-19.028, 4.393, 18.751], [-7.157, 5.125, 18.729], [-19.008, 6.97, 18.758], [-9.468, 3.56, 18.703], [-14.132, 5.549, 18.516], [-11.862, 6.903, 18.744], [-16.753, 3.305, 18.584], [-8.309, 4.361, 20.745], [-5.933, 6.068, 20.745], [-10.685, 7.775, 20.745], [-15.437, 4.361, 20.745], [-13.061, 6.068, 20.745], [-17.813, 7.775, 20.745], [-8.309, 6.922, 20.745], [-5.933, 3.508, 20.745], [-10.685, 5.215, 20.745], [-15.437, 6.922, 20.745], [-13.061, 3.508, 20.745], [-17.813, 5.215, 20.745], [-9.497, 6.068, 22.8], [-7.121, 7.775, 22.8], [-11.873, 4.361, 22.8], [-16.625, 6.068, 22.8], [-14.249, 7.775, 22.8], [-19.001, 4.361, 22.8], [-7.121, 5.215, 22.8], [-19.001, 6.922, 22.8], [-9.497, 3.508, 22.8], [-14.249, 5.215, 22.8], [-11.873, 6.922, 22.8], [-16.625, 3.508, 22.8]]}, "run_times": ["search of a film's placings with PET-MAD (138 atoms): 65 s on 16 vCPUs (Intel Xeon).", "r²SCAN+rVV10 relaxation of a slab, 5 runs (48 to 138 atoms): 49 to 451 s each on 16 vCPUs (AMD EPYC, Intel Xeon).", "r²SCAN+rVV10 levels of a slab (138 atoms): 99 s on 16 vCPUs (Intel Xeon)."]}